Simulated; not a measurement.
{"formula": "Co2IrO6", "space_group": "P4_2/mnm", "property": "altermagnetism and spin splitting", "method": {"name": "r²SCAN+U (U = 2.3 eV on Co)", "program": "dft", "known_error": "Its classing of a given order agreed with a second analysis for all 137 antiferromagnets in our tests, so it is as sure as the calculated order and structure."}, "notes": ["These values belong to the calculated collinear order, which may well not be the real one, and another order would have others.", "The values leave out spin–orbit coupling.", "The remaining notes are on the crystal's structure and ground state.", "With spin–orbit coupling a gap in r²SCAN+U is usually too narrow, so it needn't be nearer the real one than the gap without.", "r²SCAN+U can choose the wrong magnetic order, or give one to a crystal that really has none."], "caution": "The crystal's structure or ground state is in some doubt; see the notes after the results.", "values": {"is_altermagnet": false, "largest_spin_moment_within_a_sphere_μB": 0.25, "best_other_order_less_best_altermagnet_meV_per_magnetic_atom": -731}, "structure": {"cell": {"a": 4.359, "c": 8.816}, "sites": [["Co", "4e", 0, 0, 0.3341], ["Ir", "2a", 0, 0, 0], ["O", "4f", 0.3063, 0.3063, 0], ["O", "8j", 0.3038, 0.3038, 0.3296]], "relaxed_in": "r²SCAN+U (U = 2.3 eV on Co)", "starting_structure": "a calculated one from the Alexandria database"}, "ground_state": {"method": "r²SCAN+U", "program": "dft", "energy_above_hull_meV_per_atom": 7, "magnetic_order": "antiferromagnetic"}, "notes_on_the_results": {"notes": ["In the calculated order, spins are opposed in all of the Ir–Ir pairs at 4.36 Å and in half at 5.38 Å. The real crystal's pattern can be another.", "It isn't an altermagnet, since a translation takes one spin's atoms to the other's, which makes the two spins' bands the same at every k-point. Of the orders that were searched, the best altermagnet lies 731 meV per Ir higher. That compares the best order of each sort on the structure and k-points of the search's rougher runs, and so leaves out what each gains by relaxing.", "The remaining notes are on the crystal's structure and ground state.", "Where a spin is spread over several atoms, as here, the gap in r²SCAN+U was mostly from a tenth to nearly all of HSE06's in our tests."]}}